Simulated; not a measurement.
{"formula": "Ca3BN3", "space_group": "P4/mmm", "property": "band gap under pressure", "method": {"name": "r²SCAN, from cells of slightly less and more volume with the shape and atoms relaxed, at 0 K", "program": "dft", "known_error": "In our tests of r²SCAN on nine mostly stiff crystals without moments, the gap's dE/d ln V was on average 1.0 eV from the measured one and its dE/dP 7 meV per GPa, though a soft crystal's error per GPa can be many times that."}, "caution": "Some of these results are doubtful; see the notes after them.", "structure": {"cell": {"a": 3.547, "c": 8.108}, "sites": [["Ca", "1a", 0, 0, 0], ["Ca", "2h", 0.5, 0.5, 0.2771], ["B", "1b", 0, 0, 0.5], ["N", "1c", 0.5, 0.5, 0], ["N", "2g", 0, 0, 0.334]], "relaxed_in": "r²SCAN", "starting_structure": "a measured one from the Crystallography Open Database"}, "values": {"gap_slope_with_pressure_meV_per_GPa": 2.0, "gap_slope_with_log_volume_eV": -0.18, "least_direct_gap_slope_with_log_volume_eV": -0.22, "hydrostatic_bulk_modulus_GPa": 87.6}, "ground_state": {"method": "r²SCAN", "program": "dft", "energy_above_hull_meV_per_atom": 0, "band_gap_eV": 0.88, "magnetic_order": "none"}, "notes_on_the_results": {"notes": ["With 2% less and more volume (steps of 0.02 in ln V), and the shape and atoms relaxed, the pressure changes by +1.82 and −1.68 GPa, which is a bulk modulus of 87.6 GPa. Each 1% of volume changes a by 0.33% and c by 0.35%.", "The r²SCAN gap changes by +4 meV when squeezed and by −3 meV when stretched, so dE/d ln V is −0.18 eV and dE/dP is 2.0 meV per GPa.", "The least direct gap changes by +5 meV when squeezed and by −4 meV when stretched, so its dE/d ln V is −0.22 eV and its dE/dP is 2.6 meV per GPa.", "A slope of under 1 eV in the volume is within the method's error, so even its sign is unsure.", "The remaining notes are on the crystal's structure and ground state.", "At its size, the gap in r²SCAN is typically 20 to 40% too narrow, by our tests, and can be under half the real one."]}, "run_times": {"this_property": ["r²SCAN relaxation in a fixed cell, 5 runs (7 atoms, 384 k-points): from 8 s (4 steps) to 10 s (3 steps) on 4 vCPUs, summing to 44 s.", "r²SCAN single point with band energies, 3 runs (7 atoms, bands at 44 k-points): from 6 s (256 k-points) to 6 s (216 k-points) on 4 vCPUs (Intel Xeon), summing to 18 s.", "Together these used 4.1 vCPU-minutes."]}}